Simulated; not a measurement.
{"formula": "Ni2ZnSi2", "space_group": "P-3m1", "property": "optical response and colour of a metal", "method": {"name": "r²SCAN", "program": "dft", "known_error": "In our tests on 21 metals, its reflectance near 633 nm missed the measured one by 4 percentage points in the median, but by 19 to 28 in copper, TiN and AuAl₂, and in an earlier test by 38 in VN."}, "notes": ["The spectrum is that of independent particles, without local fields or spin–orbit coupling. The free electrons' damping isn't calculated, but taken as 0.1 eV. The transitions between bands are smeared by 0.1 eV, and their lifetimes, which would smooth peaks and dips, are left out.", "A reflectance is a flat surface's at normal incidence, and the colour is that of its mirror reflection in daylight. They and ε are means over polarisations. The film is free-standing and has that mean ε, and the sunlight is AM1.5G. The sphere is far smaller than the wavelength, and a value for a range is a mean over photon energy.", "The lowest plasmon is taken as the first energy at which ε₁ rises through zero with an ε₂ under 2, or under 5 if that zero is sharp. The strongest peak of energy loss can lie far higher. Over 8 eV ε₁ often grazes zero, so the plasmon can be many eV wide, and another zero could have counted. Its energy hasn't been tested against measurement."], "values": {"unscreened_plasma_energy_of_free_electrons_eV": 5.2, "polarisation_of_plasmon_and_onset": "none, as they are those of the mean ε", "lowest_plasmon_eV": 18.8, "interband_onset_eV": null, "reflectance_percent": {"450 nm": 50, "550 nm": 48, "633 nm": 46, "650 nm": 46}, "permittivity_at_633_nm": {"ε1": 7.4, "ε2": 17}, "interband_ε2": {"0.5 eV": 20, "0.75 eV": 15, "1 eV": 13, "1.25 eV": 10, "1.5 eV": 14, "2 eV": 17, "3 eV": 13, "5 eV": 12}, "colour_CIELAB": {"L*": 75, "a*": -2, "b*": -2, "C*": 3}, "sunlight_absorbed_by_an_opaque_piece_percent": 48, "daylight_through_a_10_nm_film_percent": 24, "width_of_hyperbolic_range_eV": 0.0, "absorption_of_a_small_sphere_in_water_um2_per_um3": {"400 to 700 nm": 13, "700 to 1350 nm": 7.9}, "mean_interband_ε2_from_800_to_2500_nm": 14}, "structure": {"cell": {"a": 3.966, "c": 4.574}, "sites": [["Ni", "2d", "1/3", "2/3", 0.1652], ["Zn", "1a", 0, 0, 0], ["Si", "2d", "1/3", "2/3", 0.6542]], "relaxed_in": "r²SCAN", "starting_structure": "a calculated one from the Alexandria database"}, "ground_state": {"method": "r²SCAN", "program": "dft", "energy_above_hull_meV_per_atom": 17, "magnetic_order": "none"}, "notes_on_the_results": {"notes": ["The free electrons' plasma energy is 5.20 eV (5.2 across c and 5.3 along c). The mean ε₁ first rises through zero at 1.24 eV, but with an ε₂ of 12 that is too damped to count as a plasmon. The lowest zero that is sharp, or has little loss, is the plasmon at 18.80 eV.", "Up to 8 eV, the mean ε₂ of the transitions between bands has local peaks of 19 at 2.4 eV and 14 at 5.5 eV. It is already over 1 at 0.3 eV, the lowest energy that is looked at, so no onset is given. A clear window, in which it stays under 1 just above the plasmon, is looked for only where the plasmon lies under 5 eV.", "At 633 nm, depending on the polarisation, it reflects 47% across c and 45% along c, a contrast of 2 points.", "Between 0.5 and 5 eV, a small sphere of it in water absorbs with its most prominent peak at 4.16 eV, where its cross-section for each volume is 35 μm² per μm³ and ε is 2.1 + 8.9i for the polarisation that absorbs most. The sphere's plasmon needs ε₁ near −3.5 and a small ε₂.", "From 2.64 eV to 3.00 eV, ε₁ is negative for one polarisation and positive for another, and that is the widest of several such stretches. But to count as hyperbolic it has to be larger in size than ε₂ in both, and no such range is 0.05 eV wide. Within that stretch it comes nearest at 2.80 eV, where ε is −0.74 + 15i across c and 2.5 + 18i along c."]}, "run_times": {"this_property": ["r²SCAN single point with independent-particle optics (5 atoms, 1,152 k-points, 31 empty bands, k·p interpolation between the k-points): 6.7 min on 4 vCPUs (AMD EPYC)."]}}